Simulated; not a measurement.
{"formula": "BaWO4", "space_group": "I4_1/amd", "property": "electronic permittivity and Born charges", "method": {"name": "HSE06 perturbation theory, with the ions held, on the structure from r²SCAN", "program": "dft", "known_error": "In our tests of HSE06 on 19 crystals without moments, the electronic permittivity was typically 2% from the measured one, and at worst 35% too low."}, "notes": ["The indices and the reflectance, at normal incidence, hold well below the gap and above the vibrations, and the polarisability is by Clausius and Mossotti's relation. A single permittivity is a mean over directions, and the single index and the reflectance follow from the mean electronic permittivity. The principal indices are listed lowest first, and the birefringence is their spread.", "Tensors have x along a and y in the plane of a and b, and a Born tensor is that of the atom at its site's listed position, with a row for each direction of the field.", "The structure's stability wasn't tested in HSE06.", "The values leave out spin–orbit coupling.", "The remaining notes are on the crystal's structure and ground state.", "In a wide-gap oxide of Ti, V, Nb, Ta, Mo or W, the gap in r²SCAN is typically 0 to 15% below the measured edge of absorption, by our tests."], "structure": {"origin_choice": 2, "cell": {"a": 8.028, "c": 7.179}, "sites": [["Ba", "4a", 0, 0.75, 0.125], ["W", "4b", 0, 0.25, 0.375], ["O", "16h", 0, 0.0748, 0.2231]], "relaxed_in": "r²SCAN", "starting_structure": "a calculated one from the Materials Project"}, "values": {"electronic_permittivity": 2.82, "refractive_index": 1.68, "principal_refractive_indices": [1.645, 1.645, 1.742], "birefringence": 0.097, "reflectance_below_the_gap": 0.064, "electronic_polarisability_Å3_per_formula_unit": 10.4, "electronic_permittivity_tensor": [[2.71, 0, 0], [0, 2.71, 0], [0, 0, 3.03]], "born_charges_e": [{"site": "Ba", "mean": 2.92, "tensor": [[2.75, 0, 0], [0, 2.75, 0], [0, 0, 3.26]]}, {"site": "W", "mean": 3.68, "tensor": [[3.43, 0, 0], [0, 3.43, 0], [0, 0, 4.18]]}, {"site": "O", "mean": -1.65, "tensor": [[-0.68, 0, 0], [0, -2.41, -0.97], [0, -1.04, -1.86]]}]}, "measured": ["Measured on BaWO4 (tetragonal, I41/a): refractive index 1.84 (at 1064 nm).", "Measured on BaWO4 (I41/a): refractive index 1.84."], "ground_state": {"method": "r²SCAN", "program": "dft", "energy_above_hull_meV_per_atom": 42, "magnetic_order": "none"}, "notes_on_the_results": {"notes": ["The remaining notes are on the crystal's structure and ground state.", "The crystal lies 42 meV per atom above another structure of this formula, one from the Materials Project in space group I4_1/a."]}, "run_times": {"this_property": ["HSE06 single point (12 atoms, 16 k-points): 8 s on 16 vCPUs (AMD EPYC).", "HSE06 DFPT permittivity and Born charges with their ground state (12 atoms, 16 k-points, further k-points of its own for the field's response): 32 s on 16 vCPUs (AMD EPYC).", "Together these used 11 vCPU-minutes."]}}